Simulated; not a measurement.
{"title": "The residual resistivity of Al3Nb (D022) with vacancies on sites of Al, 6.2 for each 100 of all its sites, which is 8% of its Al sites", "composition, at.%": {"Al": 73.3, "Nb": 26.7}, "the perfect crystal": "Al3Nb (D022), I4/mmm (139)", "series": ["The residual resistivity of Al3Nb (D022) with vacancies on sites of Al", "The residual resistivity of Al3Nb (D022) with defects, about 6 for each 100 of all the crystal's sites", "The residual resistivity of aluminides with vacancies on sites of Al, about 6 for each 100 of all the crystal's sites"], "method": "The Kubo–Greenwood formula, summed by our own script on the levels and velocities of plane-wave PAW DFT in VASP 6.6.1, in r²SCAN, PBEsol and LDA, all on structures that PBEsol relaxed at 400 eV on 2×2×2 k-points. Each method has one self-consistent run on each cell, on 8 other inequivalent k-points, at 400 eV, with a Gaussian smearing of 0.1 eV and the PBE PAW datasets Al and Nb_pv. The runs have no spin, and no moments were tried. A periodic cell conducts perfectly by itself, so each one's conductivity, as a mean over directions, was summed with an added scattering rate η of 0.1 to 0.5 eV (a Lorentzian's half width), and fitted to 1/(ρ + aη) + cη. The result is the cells' mean ρ, and the extrapolation is our own. The atoms are at rest, so it leaves out phonons, as well as grain boundaries, surfaces, spin–orbit coupling and localisation beyond the cell.", "structures found by": "Three supercells of different shapes each had 144 Al and 48 Nb sites. In each, 12 random Al atoms were taken out. Each cell was shaken and relaxed on the learned potential PET-MAD, and PBEsol then relaxed its atoms and its cell. The disorder is frozen in, and wasn't annealed. We didn't calculate whether the crystal would hold so much, or would hold it in this form, so a real film may instead have other defects, clusters or a second phase.", "our tests": "We compared about 680 of our results with about 3 defects for each 100 sites, in PBEsol, with the dilute limit by another method and program, which they needn't match exactly. In hosts with ample carriers, about 530 defects with no spin gave a median of 0.99 times that limit, with four fifths between 0.78 and 1.22 times, and all between 0.3 and 2.5. Another 70 weak scatterers, whose limit is under 5 µΩ·cm, gave 0.8 to 2.3 times, and 34 that were run with spin 0.2 to 1.9. In semimetals and other hosts with few carriers, 46 gave 0.1 to 3.3 times. That leaves out the cases that we call unresolved and ten whose guests lay in another place, and no larger amount was compared. The functionals share these errors, so their spread is no bound on them.", "lab check": "This method narrowly passed its lab check on crystals. r²SCAN (or PBEsol, for three with moments) was off by a factor of 1.32 on average, where our limit for passing is 1.35, against the measured residual resistivities of 21 crystals with 2 to 26% of vacancies or solutes. It gave 0.6 to 1.3 times the measured value, but 3.5 times for one nitride whose perfect crystal is unstable. It put in the right order all ten pairs that differ only in amount, and whose measured values differ by over 20%. None had interstitials or exchanged atoms, and none was of NiAl, TiN, Ru, Mo, Rh or Ir.", "doubts": ["Some of these results are doubtful; see the notes after them."], "results": {"r²SCAN": {"the residual resistivity, in µΩ·cm": 161, "the same from each cell alone, µΩ·cm": [159, 192, 132], "the same from η of 0.2 to 0.6 eV, µΩ·cm": 172, "the same for the perfect crystal, which should give zero, µΩ·cm": 36.5, "states at the Fermi level, per eV and atom": 0.45, "the perfect crystal's states there": 0.14}, "PBEsol": {"the residual resistivity, in µΩ·cm": 155, "the same from each cell alone, µΩ·cm": [151, 188, 127], "the same from η of 0.2 to 0.6 eV, µΩ·cm": 168, "the same for the perfect crystal, which should give zero, µΩ·cm": 58.0, "states at the Fermi level, per eV and atom": 0.49, "the perfect crystal's states there": 0.15}, "LDA": {"the residual resistivity, in µΩ·cm": 155, "the same from each cell alone, µΩ·cm": [151, 189, 127], "the same from η of 0.2 to 0.6 eV, µΩ·cm": 168, "the same for the perfect crystal, which should give zero, µΩ·cm": 56.7, "states at the Fermi level, per eV and atom": 0.5, "the perfect crystal's states there": 0.15}}, "the methods' range, as % of their mean": 4, "the resistivity over the number of defects for each 100 of all the sites, µΩ·cm": {"r²SCAN": 26, "PBEsol": 25, "LDA": 25}, "each element's rough share of the states at the Fermi level within the atoms' spheres, in r²SCAN, %": {"Al": 8, "Nb": 92}, "the relaxed cells, in PBEsol": {"density, g/cm³": 4.48, "the perfect crystal's density, g/cm³": 4.6, "swelling over the perfect crystal with as many sites, % by volume (unsure by 0.5 points or more)": -1.2, "the largest principal strain of any cell against the perfect crystal, at equal volumes, % (unsure by up to 2 points)": 1.8, "rms move of the atoms from their sites, Å": 0.12, "shortest and typical distance from an atom of the first element to the nearest of the second, Å": {"Nb–Nb": [2.59, 3.75], "Nb–Al": [2.59, 2.66], "Al–Al": [2.51, 2.68]}}, "the first cell": {"vectors, Å": [[-7.568, 7.585, -8.634], [3.788, 11.376, 8.629], [11.357, 3.798, -8.634]], "atoms, Å": [["Al", 3.75, 11.38, -12.94], ["Al", -5.56, 7.7, -6.51], ["Al", 3.81, 13.28, -15.1], ["Al", -1.88, 9.48, -8.65], ["Al", -1.69, 11.21, -10.96], ["Al", -3.77, 7.64, -4.43], ["Al", -1.94, 7.68, -6.52], ["Al", 9.47, 9.49, -8.64], ["Al", 0.02, 5.71, -2.17], ["Al", -1.95, 7.54, -2.16], ["Al", 0.01, 7.58, -4.35], ["Al", 1.87, 7.59, -6.47], ["Al", 0.04, 9.54, -6.47], ["Al", 1.84, 9.48, -8.72], ["Al", 3.86, 9.36, -10.82], ["Al", 1.84, 11.27, -10.85], ["Al", 3.78, 15.19, -12.91], ["Al", -5.52, 11.24, -6.48], ["Al", 11.42, 9.45, -6.46], ["Al", 1.92, 5.69, 0.03], ["Al", 3.86, 5.63, -2.19], ["Al", 1.97, 7.61, -2.15], ["Al", 3.8, 7.59, -4.31], ["Al", 5.66, 7.57, -6.47], ["Al", 3.78, 9.5, -6.49], ["Al", 5.67, 9.42, -8.7], ["Al", 7.44, 9.35, -10.81], ["Al", 5.67, 11.36, -10.81], ["Al", -3.78, 11.35, -4.31], ["Al", -2.02, 11.24, -6.48], ["Al", -3.76, 13.27, -6.43], ["Al", -1.87, 13.27, -8.64], ["Al", 0.02, 13.24, -10.83], ["Al", 5.7, 7.61, -2.16], ["Al", 7.57, 7.57, -4.3], ["Al", 9.46, 7.61, -6.46], ["Al", 7.51, 9.52, -6.48], ["Al", 1.95, 13.27, -8.61], ["Al", 3.75, 13.26, -10.79], ["Al", 9.42, 7.64, -2.15], ["Al", 9.45, 13.26, -8.62], ["Al", 0.0, 9.45, -2.15], ["Al", -1.9, 11.36, -2.15], ["Al", 0.01, 11.38, -4.33], ["Al", 2.04, 11.51, -6.47], ["Al", -0.02, 13.23, -6.47], ["Al", 11.4, 11.38, -4.27], ["Al", 1.93, 7.58, 2.23], ["Al", 0.0, 9.47, 2.18], ["Al", 1.91, 9.47, 0.02], ["Al", 3.94, 9.63, -2.14], ["Al", 1.92, 11.38, -2.13], ["Al", 3.84, 11.43, -4.3], ["Al", 5.54, 11.49, -6.49], ["Al", 5.6, 13.29, -8.59], ["Al", 7.55, 13.27, -10.78], ["Al", 5.67, 15.18, -10.74], ["Al", -3.81, 13.28, -2.16], ["Al", 5.7, 18.97, -10.79], ["Al", -1.89, 15.17, -6.43], ["Al", 3.79, 9.46, 2.22], ["Al", 5.71, 9.54, 0.01], ["Al", 7.45, 9.63, -2.12], ["Al", 7.52, 11.38, -4.27], ["Al", 9.47, 11.36, -6.46], ["Al", 7.53, 13.27, -6.47], ["Al", -0.02, 15.15, -4.3], ["Al", 2.01, 15.05, -6.46], ["Al", 0.1, 17.02, -6.46], ["Al", 1.92, 17.1, -8.58], ["Al", 3.81, 17.09, -10.73], ["Al", 9.45, 11.39, -2.12], ["Al", -1.94, 13.27, -0.03], ["Al", 0.0, 13.27, -2.15], ["Al", -1.92, 15.18, -2.21], ["Al", 11.34, 15.18, -4.29], ["Al", 1.9, 11.39, 2.18], ["Al", -0.01, 13.28, 2.15], ["Al", 1.89, 13.3, 0.0], ["Al", 3.94, 13.17, -2.1], ["Al", 1.94, 15.13, -2.11], ["Al", 3.79, 15.14, -4.35], ["Al", 5.56, 15.11, -6.51], ["Al", 3.75, 17.1, -6.51], ["Al", 5.69, 20.86, -8.64], ["Al", 3.77, 9.48, 6.42], ["Al", 13.22, 15.23, -2.16], ["Al", 3.79, 11.36, 4.32], ["Al", 5.7, 11.36, 2.19], ["Al", 3.82, 13.32, 2.16], ["Al", 5.7, 13.24, 0.13], ["Al", 7.42, 13.13, -2.1], ["Al", 5.72, 15.21, -2.15], ["Al", 7.56, 15.19, -4.32], ["Al", 9.45, 15.17, -6.49], ["Al", 7.49, 17.03, -6.55], ["Al", -1.85, 17.08, -0.06], ["Al", 0.1, 17.07, -2.13], ["Al", -1.86, 18.96, -2.19], ["Al", 7.56, 11.31, 4.21], ["Al", 9.48, 13.3, 0.2], ["Al", 11.35, 13.29, -2.13], ["Al", 9.39, 15.15, -2.13], ["Al", 3.75, 19.01, -4.37], ["Al", 5.69, 18.96, -6.54], ["Al", 3.79, 20.86, -6.45], ["Al", 11.3, 18.98, -4.32], ["Al", 1.9, 15.19, 2.1], ["Al", -3.75, 5.72, -6.56], ["Al", 3.74, 17.07, -2.11], ["Al", 2.01, 19.09, -2.19], ["Al", 9.47, 5.7, -8.62], ["Al", 0.02, 1.9, -2.18], ["Al", -1.9, 3.79, -2.17], ["Al", 0.04, 3.8, -4.43], ["Al", -0.02, 5.68, -6.53], ["Al", 5.64, 17.03, 0.01], ["Al", 7.66, 17.22, -2.16], ["Al", 1.8, 7.65, -10.81], ["Al", 7.62, 18.96, -4.32], ["Al", 9.45, 18.96, -6.52], ["Al", 7.61, 20.91, -6.51], ["Al", -5.6, 9.48, -8.62], ["Al", 3.82, 1.9, -2.22], ["Al", 1.91, 3.8, -2.18], ["Al", 3.79, 3.8, -4.48], ["Al", 5.71, 3.83, -6.45], ["Al", 3.71, 5.68, -6.48], ["Al", 5.65, 5.74, -8.66], ["Al", 11.21, 17.19, -2.17], ["Al", 1.87, 11.38, -15.07], ["Al", 7.58, 5.69, -6.43], ["Nb", 0.02, 0.02, -0.02], ["Nb", 9.32, 13.2, 4.11], ["Nb", -3.75, 7.59, -8.72], ["Nb", -1.9, 5.69, -4.33], ["Nb", 0.01, 7.58, -8.6], ["Nb", 1.93, 9.45, -12.99], ["Nb", 0.02, 3.79, -0.01], ["Nb", 1.9, 5.71, -4.3], ["Nb", 3.72, 7.59, -8.59], ["Nb", 5.69, 9.54, -13.03], ["Nb", 3.81, 3.81, -0.08], ["Nb", 5.68, 5.71, -4.32], ["Nb", 7.61, 7.59, -8.59], ["Nb", 9.48, 5.71, -4.32], ["Nb", -1.85, 9.48, -4.26], ["Nb", 0.01, 11.4, -8.63], ["Nb", 0.01, 7.58, 0.01], ["Nb", 1.92, 9.5, -4.3], ["Nb", 3.78, 11.32, -8.69], ["Nb", 5.65, 13.27, -12.91], ["Nb", 5.68, 17.04, -12.94], ["Nb", 3.82, 7.59, 0.02], ["Nb", 5.68, 9.47, -4.35], ["Nb", 7.54, 11.37, -8.63], ["Nb", 0.01, 15.17, -8.63], ["Nb", 9.45, 9.51, -4.31], ["Nb", -1.88, 13.23, -4.31], ["Nb", 0.0, 11.37, 0.01], ["Nb", 1.89, 13.26, -4.26], ["Nb", 3.76, 15.21, -8.67], ["Nb", 1.87, 9.51, 4.33], ["Nb", 3.75, 11.37, 0.07], ["Nb", 5.71, 13.32, -4.3], ["Nb", 7.57, 15.13, -8.64], ["Nb", -1.89, 17.05, -4.32], ["Nb", 7.65, 11.41, 0.15], ["Nb", 9.45, 13.26, -4.3], ["Nb", 11.34, 11.43, 0.0], ["Nb", -0.02, 15.14, -0.01], ["Nb", 1.9, 17.03, -4.29], ["Nb", 1.88, 13.29, 4.31], ["Nb", 3.8, 15.13, -0.01], ["Nb", 5.67, 17.08, -4.34], ["Nb", 7.59, 19.0, -8.67], ["Nb", 5.71, 13.26, 4.28], ["Nb", 7.57, 15.16, 0.05], ["Nb", 9.45, 17.04, -4.37], ["Nb", 11.37, 15.21, 0.0]]}, "notes_on_the_results": {"doubts": ["The perfect crystal should give zero, but gives 37 µΩ·cm in r²SCAN, 58 µΩ·cm in PBEsol and 57 µΩ·cm in LDA, as the fit can take low transitions between a crystal's own bands for scattering. So the method may not resolve this value, which could be much too high.", "The perfect crystal has few or slow carriers, which so few k-points sample poorly, so with few or weak defects the value may be off severalfold."]}, "run_times": ["relaxations with the learned potential PET-MAD, and not DFT, 4 runs (180 to 192 atoms): 22 to 27 s each on 4 vCPUs (Intel Xeon).", "PBEsol relaxation, in VASP, 7 runs (180 to 192 atoms): 387 to 3,543 s each on 32 vCPUs (AMD EPYC).", "r²SCAN single point with optical matrix elements, in VASP, 6 runs (180 to 192 atoms): 1,126 to 2,084 s each on 32 vCPUs (AMD EPYC, Intel Xeon).", "PBEsol single point with optical matrix elements, in VASP, 6 runs (180 to 192 atoms): 732 to 1,653 s each on 32 vCPUs (AMD EPYC, Intel Xeon).", "LDA single point with optical matrix elements, in VASP, 6 runs (180 to 192 atoms): 772 to 2,521 s each on 32 vCPUs (AMD EPYC, Intel Xeon)."]}